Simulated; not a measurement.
{"formula": "Sm3ReO7", "space_group": "Amm2", "property": "band gap and magnetic moments under pressure", "method": {"name": "r²SCAN, from cells of slightly less and more volume with the shape and atoms relaxed, at 0 K", "program": "our DFT code", "known_error": "In our tests of r²SCAN on nine mostly stiff crystals without moments, the gap's dE/d ln V was on average 1.0 eV from the measured one and its dE/dP 7 meV per GPa, though a soft crystal's error per GPa can be many times that, and those tests say nothing of a magnet's slopes; none of those tests used our PAW files with 4f in the core."}, "notes": ["With 4f held in the core, the band edges are those of the other electrons, and the real crystal may have a 4f level between them.", "The values leave out spin–orbit coupling.", "The remaining notes are on the crystal's structure and ground state.", "Sm is calculated as trivalent, with its 4f electrons held in the core, so their moment and levels are left out. Its PAW file is pslibrary's, regenerated with an added f projector that was set by agreement with VASP.", "Sm's empty 4f level may really lie below the conduction band, and narrow the gap.", "r²SCAN can choose the wrong magnetic order, or give one to a crystal that really has none."], "caution": "Some of these results are doubtful; see the notes after them.", "structure": {"cell": {"a": 7.507, "b": 10.676, "c": 7.527}, "sites": [["Sm", "4c", 0.2469, 0, 0], ["Sm", "4d", 0, 0.2209, 0.3373], ["Sm", "4e", 0.5, 0.2257, 0.7416], ["Re", "4c", 0.2523, 0, 0.541], ["O", "2a", 0, 0, 0.4603], ["O", "2b", 0.5, 0, 0.6361], ["O", "4d", 0, 0.1341, 0.0625], ["O", "4e", 0.5, 0.1314, 0.0186], ["O", "8f", 0.2126, 0.1245, 0.7367], ["O", "8f", 0.2918, 0.1324, 0.377]], "relaxed_in": "r²SCAN", "starting_structure": "a calculated one from the Materials Project"}, "values": {"gap_slope_with_pressure_meV_per_GPa": -3.1, "gap_slope_with_log_volume_eV": 0.38, "least_direct_gap_slope_with_log_volume_eV": 0.74, "log_moment_slope_with_log_volume": 0.31, "hydrostatic_bulk_modulus_GPa": 121}, "ground_state": {"method": "r²SCAN", "program": "our DFT code", "energy_above_hull_meV_per_atom": 29, "band_gap_eV": 0.53, "magnetic_order_without_4f_moments": "antiferromagnetic"}, "notes_on_the_results": {"notes": ["With 2% less and more volume (steps of 0.02 in ln V), and the shape and atoms relaxed, in the same magnetic order, the pressure changes by +2.46 and −2.39 GPa, which is a bulk modulus of 121 GPa. Each 1% of volume changes a by 0.23%, b by 0.07% and c by 0.70%.", "The r²SCAN gap changes by −10 meV when squeezed and by +5 meV when stretched, so dE/d ln V is 0.38 eV and dE/dP is −3.1 meV per GPa. The two sides differ, so that slope is rough.", "The least direct gap changes by −18 meV when squeezed and by +11 meV when stretched, so its dE/d ln V is 0.74 eV and its dE/dP is −6.1 meV per GPa. The two sides differ, so that slope is rough.", "The integral of the spin density's size, which is 0.17 μB per atom, changes by −0.68% when squeezed and by +0.55% when stretched, so d ln m/d ln V is 0.31.", "A slope of under 1 eV in the volume is within the method's error, so even its sign is unsure.", "The remaining notes are on the crystal's structure and ground state.", "The crystal's relaxation began in space group Cmcm with 22 atoms in the primitive cell, and didn't keep that symmetry.", "Without a U, the gap in r²SCAN of a compound with moments on an open d shell can be several times too narrow.", "The ground state leaves out spin–orbit coupling, which is strong on Re, and can change or remove the moments, and with them the order and any gap."]}, "run_times": {"this_property": ["Our DFT code, r²SCAN relaxation in a fixed cell, 6 runs (44 atoms, 64 k-points, spin-polarised): from 2.0 min (4 steps) to 4.3 min (6 steps) on 16 vCPUs (AMD EPYC), summing to 19 min.", "Our DFT code, r²SCAN single point, 3 runs (22 atoms, 128 k-points, spin-polarised): 29 to 37 s each on 16 vCPUs (AMD EPYC), summing to 98 s.", "Our DFT code, r²SCAN single point with band energies, 3 runs (22 atoms, 128 k-points, bands at 43 k-points, spin-polarised): 33 to 39 s each on 16 vCPUs (AMD EPYC), summing to 1.8 min.", "Together these used 5.9 vCPU-hours."]}}